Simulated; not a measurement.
{"formula": "Sr2InF7", "space_group": "P2_1/c", "property": "large polarons", "method": {"name": "r²SCAN, by Fröhlich's model and Feynman's solution of it, from the band masses, the Born charges and the vibrations at Γ", "program": "dft", "known_error": "In our tests on six simple semiconductors and halides, the electrons' coupling lay within 20% of the value that follows from measurements in five (listed by Devreese, arXiv:cond-mat/0004497) and was half of it in CuCl (whose measured phonon we took from memory), and holes, edges of d or f bands and compounds of Pb, Bi or Po weren't tested."}, "notes": ["Spin–orbit coupling is left out. Where an edge is made of the levels of In, other than s levels, it can change that carrier's mass severalfold, and the other values change with the mass.", "Masses are in electron masses, at the polar phonons' energy from each band edge, and α is the Fröhlich coupling. The model leaves out short-range forces, which can trap a carrier whatever its α.", "Here k is in the reciprocal vectors of the cell that is given.", "The remaining notes are on the crystal's structure and ground state.", "The gap of a halide in r²SCAN is typically 25 to 35% too narrow, by our tests."], "values": {"electron_frohlich_coupling": 4.2, "electron_polaron_binding_meV": 201, "electron_polaron_mass_m_e": 1.7, "hole_frohlich_coupling": null, "hole_polaron_binding_meV": null, "hole_polaron_mass_m_e": null, "mean_longitudinal_polar_phonon_meV": 45}, "structure": {"cell": {"a": 5.46, "b": 12.288, "c": 8.302, "beta": 90.65}, "sites": [["Sr", "4e", 0.2366, 0.0622, 0.3244], ["Sr", "4e", 0.2359, 0.7211, 0.4457], ["In", "4e", 0.2795, 0.1251, 0.7874], ["F", "4e", 0.0126, 0.2448, 0.3065], ["F", "4e", 0.0139, 0.1043, 0.5899], ["F", "4e", 0.2003, 0.5419, 0.2879], ["F", "4e", 0.2079, 0.1414, 0.0348], ["F", "4e", 0.368, 0.5729, 0.6256], ["F", "4e", 0.4941, 0.1042, 0.5745], ["F", "4e", 0.4947, 0.229, 0.2981]], "relaxed_in": "r²SCAN", "starting_structure": "a measured one from the Crystallography Open Database"}, "ground_state": {"method": "r²SCAN", "program": "dft", "energy_above_hull_meV_per_atom": 0, "magnetic_order": "none"}, "notes_on_the_results": {"notes": ["ε∞ is 2.33 and ε₀ is 8.03, and 1/ε∞ − 1/ε₀, as a mean over directions, is 0.305. The longitudinal polar modes that screen most lie between 24 and 59 meV.", "Electrons, at Γ: the conductivity mass is 0.61, and α uses ⟨√m⟩² = 0.61. Summed over the polar modes, α is 4.20, and with a mean phonon of 45 meV the length √(ħ/2mω) is 11.8 Å. The polaron is bound by 201 meV, and its mass is 1.7.", "Holes, at a point near k = (0.28, 0, 0.05): their bands are flat in some direction, so they have no mass, and the model doesn't apply."]}, "run_times": {"this_property": ["r²SCAN DFPT Γ-point phonons, permittivity and Born charges with their ground state (40 atoms, 24 k-points, further k-points of its own for the field's response): 2.8 min on 16 vCPUs (AMD EPYC).", "r²SCAN single point with band energies, 3 runs (40 atoms, 24 k-points): from 10 s (bands at 1 k-point) to 70 s (bands at 197 k-points) on 16 vCPUs (AMD EPYC), summing to 2.0 min.", "Together these used 78 vCPU-minutes."]}}